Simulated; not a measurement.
{"title": "First ligand exchange, on amorphous InGaZnO₄ with 6.9 OH per nm²: ZnCl₂ binds at O–H and loses Cl as HCl", "sort": "first ligand exchange", "process": "Steps of this sort occur in a precursor's half-cycle of atomic layer deposition. These molecules and this surface are one of many combinations that were calculated for comparison, and need not be a working process.", "equation": "O–H* + ZnCl₂ → O–ZnCl* + HCl", "notation": "A star marks what is bound to the surface.", "surface": "amorphous InGaZnO₄ with 6.9 OH per nm²", "molecules": ["ZnCl₂, zinc dichloride", "HCl, hydrogen chloride"], "series": [{"series": "on several surfaces: ZnCl₂ binds at X–H and loses Cl as HCl", "what_changes": "the surface", "here": "amorphous InGaZnO₄ with 6.9 OH per nm²"}, {"series": "on amorphous InGaZnO₄ with 6.9 OH per nm²: ZnL₂ binds at O–H and loses L as HL", "what_changes": "the ligand L", "here": "Cl"}], "method": {"slab": "The slab was cut from a glass that the learned potential PET-MAD-S 1.6 quenched from the melt, and that r²SCAN+rVV10 relaxed to zero stress. Its lower part is held, and carries three split water molecules. That potential placed the water, and annealed the slab, and r²SCAN+rVV10 then chose among several forms. This is one patch of 1.2 nm² of one glass, whose sites differ from each other and from other patches'. For this record DFT relaxed all but the 49 held atoms of the slab's 105 (Ga₁₂In₁₂Zn₁₂H₁₄O₅₅), in a periodic cell of 10.83 by 10.76 Å at 88° (1.16 nm²) that is 27.5 Å high. Any DFT that went into making the slab beforehand, as for its lattice constants, was done in our DFT code, another plane-wave PAW code.", "dft": "Plane-wave PAW DFT in VASP 6.6.1, with a cutoff of 500 eV, the Γ point alone, Gaussian smearing of 0.01 eV and a dipole correction. Each gas is one molecule in a box, at the same cutoff. The PAW datasets are VASP's Cl_h, Ga_d, H_GW, In_d, O_GW_new and Zn_GW, whose projectors are applied in real space on slabs. Structures were converged on r²SCAN+rVV10's own forces, to 0.03 eV/Å unless a doubt says otherwise, by our optimiser, in which a learned potential only chooses the next point. Each energy is then a single point from a fresh start, with its total moment held at a whole number. Where a closed shell on a slab had orbitals that polarise easily, or a narrow gap, a start with opposed moments was tried too, and a triplet if that won, if the gap was narrow or, in r²SCAN+rVV10, if one atom had filled and empty levels close together. A molecule with a small gap was tried at other total moments. Other methods began from r²SCAN+rVV10's moments, and on a slab kept an open shell's total. The lowest state is given, and that search can miss a lower one. The values in HSE06-D3(BJ), rev-vdW-DF2 and RPBE are such single points on r²SCAN+rVV10's structures, and not those methods' own minima or saddles. RPBE has no dispersion term, so can put a state that dispersion binds, as it does a large adsorbed molecule, far too high. Short launches in RPBE start each run, seed its spins, and print the charges of r²SCAN+rVV10's orbitals, which they then hold still. Their energies and forces, of which VASP can warn, aren't used.", "search": "Paths were searched with the potential PET-MAD (PET-MAD-S 1.6, learned from r²SCAN without spin), with D3(BJ) added. From 32 choices of reacting atoms it relaxed 336 poses with the bonds half made, tried to climb from 62 of them to saddles, and drove the bonds from 30 other starts, and found 26 paths, repeats included. The choices were of these sorts: at an OH bonded to one Ga, with that group's own hydrogen; at an OH bonded to two Zn, with that group's own hydrogen; at an OH bonded to one Ga and one In, with that group's own hydrogen; at an OH bonded to one Ga, with the proton of a neighbour, an OH bonded to one Ga; at an OH bonded to two Zn, with the proton of a neighbour, an OH bonded to one In and one Zn; at an OH bonded to one Ga, with the proton of a neighbour, an OH bonded to two Zn; at an OH bonded to one Ga and one In, with the proton of a neighbour, an OH bonded to one Ga and one In; at an OH bonded to one Ga and one In, with that group's own hydrogen, from a start that also touches an OH bonded to two Zn; and 3 more. A second learned potential made 177 further searches for saddles and relaxed 200 poses of the adsorbed gas. 6 of the lowest paths were then tried in DFT. A path, or another reaction altogether, may exist.", "zero_point_terms": "They are harmonic, from the vibrations of 11 atoms at and around the reacting bonds, with all the others held. Each is for r²SCAN+rVV10's own states, and needn't suit a method whose value is between others. DFT's are from central differences of 0.03 Å, which soften the turning of an X–H, so that a free H₂'s or HF's reads up to about 200i cm⁻¹. "}, "known_errors": ["This sort of step missed our check against measurements. Against 4 measured apparent activation energies, of silanes with silica's OH and of water with Al–CH₃, with zero-point terms added, r²SCAN+rVV10 was off by 0.27 eV on average (31% of their mean size), and too low in 2. On the same structures the error was 0.26 eV (30%) in HSE06-D3(BJ), 0.28 eV (33%) in rev-vdW-DF2, 0.48 eV (56%) in RPBE. Of 5 differences over 0.3 eV between those cases, r²SCAN+rVV10 had the right sign in 3, and was off by 0.45 eV (55%) on average. One reference was measured in supercritical CO₂, and one is our slope through two measured rates. No barrier of a metal precursor, or on a nitride, was checked. As a rough test of energies, one molecule's ligand exchanges in r²SCAN+rVV10 released this share of a whole cycle's measured heat, which includes the film's condensation: 72% for Al₂O₃. These checks, and any counts of repeated searches, are from calculations in our DFT code, another code. On our DFT code's structures for 81 cases, VASP's barriers and energies differed from that code's by a mean 0.016 eV in r²SCAN+rVV10 (1.4% of their mean size), by 0.009 eV or less in HSE06-D3(BJ) and RPBE (under 1%), and by 0.031 eV in rev-vdW-DF2 (3%). In the 38 quickest of 64 cases that were repeated whole, r²SCAN+rVV10's values differed by a median 0.013 eV (1%). But three of those searches ended with another path or site, and had values up to fourfold, or 1.5 eV, apart.", "In 97 random steps of this kind, searched with one potential, a second search with twice the tries found a path more than 0.1 eV lower, or one with no barrier, in 16, where barriers averaged 0.9 eV. Three slower ones hadn't ended, and neither search can find a mechanism that wasn't among its routes.", "In our DFT code, a finer k-mesh moved barriers and reaction energies by under 0.01 eV on average (under 1%), and by 0.17 eV at most.", "Energies are electronic ones, extrapolated to no smearing, with no zero-point, thermal or entropy terms and no spin–orbit coupling. They hold for this slab and coverage, and the slab's size wasn't varied for this case."], "reacting_bonds": {"where_the_product's_search_began": "at an OH bonded to one Ga and one In, with that group's own hydrogen, from a start that also touches an OH bonded to two Zn", "bonds_to_form": ["H104–Cl107", "Zn106–O103"], "bonds_to_break": ["O103–H104"], "pairs_that_the_search_drew_together": ["Zn106–O61"], "bonds_free_to_break_or_stay": ["Zn106–Cl107"]}, "outcome": "No path for this step was found, so the barrier is unknown. One search ended thus: “The search hadn't ended after 316 DFT calculations.” The product is the lowest that a separate search with the potential found, relaxed by DFT.", "values": [{"quantity": "barrier", "definition": "No path was found.", "eV": null}, {"quantity": "adsorption energy", "definition": "The energy of the adsorbed complex less that of the reactants apart. It's negative where the gas binds, before it reacts. Places near the reacting sites were searched, and DFT also began from the lowest pose of a separate search over the whole face.", "eV": {"r²SCAN+rVV10": -2.32, "HSE06-D3(BJ)": -2.16, "rev-vdW-DF2": -1.82, "RPBE": -0.53}, "agreement": "The slab's 3 methods with dispersion agree on the sign, and span 0.50 eV, or 22% of r²SCAN+rVV10's value. RPBE, without dispersion, has the same sign as r²SCAN+rVV10.", "zero_point_term_to_add_eV": {"r²SCAN+rVV10": 0.03}}, {"quantity": "reaction energy", "definition": "The energy of the products apart less that of the reactants apart. It's negative where the step releases energy.", "eV": {"r²SCAN+rVV10": -0.28, "HSE06-D3(BJ)": -0.28, "rev-vdW-DF2": -0.14, "RPBE": 0.47}, "agreement": "The slab's 3 methods with dispersion agree on the sign, and span 0.14 eV, or 50% of r²SCAN+rVV10's value. RPBE, without dispersion, has the opposite sign to r²SCAN+rVV10.", "zero_point_term_to_add_eV": {"r²SCAN+rVV10": -0.11}}], "notes": ["HSE06-D3(BJ)'s exact exchange is on VASP's coarser grid (PRECFOCK = Fast). "], "states": {"about": "All of these are r²SCAN+rVV10's, unless a key names another method. An atom's number is its place in the cell, and a bonded neighbour is any atom within about 1.3 times the sum of the covalent radii, which at a saddle can be a mere contact. Energies count from the surface before the step, with any arriving gas far away. Stiff vibrations are the harmonic ones above 1300 cm⁻¹, of the atoms around the reacting bonds alone. A slab's gap and edges are those of the whole thin slab at its k-points, surface states and underside included, so they aren't the material's own. Where a molecule has no bound empty level, its LUMO is a state of its box. The dipole is the whole cell's, and is positive where its positive end is on top. Bader's charges are from VASP's smooth valence density, in basins that critic2 found, and in tests lay up to 0.23 e from those of our DFT code (about 6% of Si's, and 10% of H's). ", "in_order": [{"state": "the surface before the step", "is": "a minimum", "lengths_Å": {"O103–H104": 0.98}, "stiff_vibrations_per_cm": [3363, 3770], "bonded_neighbours_Å": {"O61": "H99 0.97, Zn75 1.98, Zn60 1.98", "O103": "H104 0.98, Ga84 1.91, In31 2.19", "H104": "O103 0.98"}, "bader_charges_e": {"O61": -1.29, "O103": -1.32, "H104": 0.67}, "gap_eV": {"r²SCAN+rVV10": 1.87, "HSE06-D3(BJ)": 3.01}, "band_edges_from_the_vacuum_eV": {"r²SCAN+rVV10": {"highest_filled": -5.86, "lowest_empty": -3.99}, "HSE06-D3(BJ)": {"highest_filled": -6.69, "lowest_empty": -3.68}}, "dipole_e_Å": -0.34}, {"state": "the arriving gas", "is": "a molecule of ZnCl₂", "lengths_Å": {"Zn106–Cl107": 2.06}, "bonded_neighbours_Å": {"Zn106": "Cl107 2.06, Cl108 2.06", "Cl107": "Zn106 2.06"}, "bader_charges_e": {"Zn106": 1.06, "Cl107": -0.53}, "homo_lumo_gap_eV": {"r²SCAN+rVV10": 5.9, "HSE06-D3(BJ)": 6.79}}, {"state": "the adsorbed complex", "is": "a minimum off the path, the lowest that was found with the gas whole, which may lie at another site", "energy_eV": -2.32, "lengths_Å": {"Zn106–Cl107": 2.18, "Zn106–O66": 1.94, "Cl108–Ga81": 2.37}, "stiff_vibrations_per_cm": [3285, 3781], "bonded_neighbours_Å": {"O66": "H102 0.97, Zn106 1.94, Ga81 1.96", "Ga81": "O79 1.87, O67 1.88, O69 1.94, O66 1.96, Cl108 2.37", "Zn106": "O66 1.94, O97 2.03, Cl107 2.18, Cl108 2.35", "Cl107": "Zn106 2.18", "Cl108": "Zn106 2.35, Ga81 2.37"}, "bader_charges_e": {"O66": -1.32, "Ga81": 1.89, "Zn106": 1.24, "Cl107": -0.65, "Cl108": -0.62, "sum over the atoms from the gas": -0.04}, "gap_eV": {"r²SCAN+rVV10": 1.79, "HSE06-D3(BJ)": 2.93}, "dipole_e_Å": -0.56, "other_bonds_since_the_reactants": "O66–Zn106, Ga81–Cl108 and O97–Zn106 formed"}, {"state": "the surface after the step", "is": "a minimum", "lengths_Å": {"Zn106–O103": 1.85, "Zn106–O61": 1.92}, "stiff_vibrations_per_cm": [3113], "bonded_neighbours_Å": {"O61": "H99 1.00, Zn106 1.92, Zn60 2.05, Zn75 2.06", "O103": "Zn106 1.85, Ga84 1.89, In31 2.16", "Zn106": "O103 1.85, O61 1.92, Cl108 2.17"}, "bader_charges_e": {"O61": -1.3, "O103": -1.24, "Zn106": 1.2}, "gap_eV": {"r²SCAN+rVV10": 1.84, "HSE06-D3(BJ)": 2.95}, "band_edges_from_the_vacuum_eV": {"r²SCAN+rVV10": {"highest_filled": -6.32, "lowest_empty": -4.48}, "HSE06-D3(BJ)": {"highest_filled": -7.12, "lowest_empty": -4.16}}, "dipole_e_Å": -0.66}, {"state": "the leaving gas", "is": "a molecule of HCl", "lengths_Å": {"H104–Cl107": 1.28}, "stiff_vibrations_per_cm": [2969], "bonded_neighbours_Å": {"H104": "Cl107 1.28", "Cl107": "H104 1.28"}, "bader_charges_e": {"H104": 0.28, "Cl107": -0.28}, "homo_lumo_gap_eV": {"r²SCAN+rVV10": 7.8, "HSE06-D3(BJ)": 8.31}}]}, "structures": {"about": "Positions in Å of the reacting groups and the atoms that hold them, with the vacuum along +z. The slab is periodic in its plane, so two bonded atoms may be printed a cell apart. The minima and saddles are r²SCAN+rVV10's.", "the surface before the step": "In31 2.28 5.44 13.28; Zn60 4.09 8.61 14.15; O61 2.91 8.68 15.75; Zn75 1.89 10.30 15.20; Ga84 0.19 5.36 15.76; H99 3.39 8.75 16.58; O103 1.30 6.61 14.84; H104 1.85 7.29 15.30", "the surface after the step": "In31 2.29 5.44 13.30; Zn60 4.20 8.71 14.02; O61 3.27 8.88 15.84; Zn75 1.93 10.30 15.20; Ga84 0.20 5.33 15.70; H99 4.03 9.21 16.41; O103 1.47 6.53 14.97; Zn106 2.70 7.09 16.24; Cl108 3.63 5.98 17.85"}, "run_times": ["search for the step's paths with the learned potential PET-MAD and D3(BJ), 2 runs (108 atoms): 4,567 to 6,248 s each on 16 vCPUs (AMD EPYC).", "first guesses at the step's saddles with the learned potential PET-MAD and D3(BJ), 2 runs (108 atoms): 430 to 647 s each on 16 vCPUs (AMD EPYC).", "searches for saddles and their ends with a learned potential, and not DFT, 6 runs (108 atoms): 37 to 385 s each on one shared H100.", "turning groups about their bonds, with no energies, 2 runs: 2 s each on 4 vCPUs (AMD EPYC).", "relaxations with a learned potential, and not DFT, 3 runs (106 to 108 atoms): 34 to 47 s each on one shared H100.", "checks of the proposed structures with the learned potential PET-MAD and D3(BJ), 3 runs (108 atoms): 34 to 413 s each on 8 vCPUs (AMD EPYC).", "r²SCAN+rVV10 relaxation in VASP, with the learned potential PET-MAD choosing the steps, 15 runs (105 to 108 atoms): 734 to 2,346 s each on 32 vCPUs (AMD EPYC, Intel Xeon).", "r²SCAN+rVV10 single point in VASP, after a rough start in RPBE, 14 runs (105 to 108 atoms): 680 to 2,288 s each on 32 vCPUs (AMD EPYC, Intel Xeon).", "r²SCAN+rVV10 relaxation of a molecule in VASP, with the learned potential PET-MAD choosing the steps, 2 runs (2 to 3 atoms): 79 to 257 s each on 8 vCPUs (AMD EPYC).", "r²SCAN+rVV10 single point of a molecule in VASP, after a rough start in RPBE, 2 runs (2 to 3 atoms): 97 to 195 s each on 8 vCPUs (AMD EPYC).", "r²SCAN+rVV10 search for saddles and their ends in VASP, with the learned potential PET-MAD choosing the steps, 2 runs (108 atoms): 86,486 to 86,689 s each on 32 vCPUs (AMD EPYC).", "search for the lowest product with the learned potential PET-MAD and D3(BJ) (108 atoms): 496 s on 16 vCPUs (AMD EPYC).", "relaxations with the learned potential PET-MAD and D3(BJ) (106 atoms): 130 s on 16 vCPUs (AMD EPYC).", "rev-vdW-DF2 single point of a molecule in VASP, after a rough start in RPBE, 2 runs (2 to 3 atoms): 34 to 51 s each on 8 vCPUs (AMD EPYC).", "RPBE single point of a molecule in VASP, after a rough start in RPBE, 2 runs (2 to 3 atoms): 17 to 28 s each on 8 vCPUs (AMD EPYC).", "HSE06-D3(BJ) single point of a molecule in VASP, after a rough start in RPBE, 2 runs (2 to 3 atoms): 26 to 51 s each on 8 vCPUs (AMD EPYC).", "rev-vdW-DF2 single point in VASP, after a rough start in RPBE, 4 runs (105 to 108 atoms): 577 to 980 s each on 16 vCPUs (AMD EPYC, Intel Xeon).", "RPBE single point in VASP, after a rough start in RPBE, 4 runs (105 to 108 atoms): 383 to 589 s each on 16 vCPUs (AMD EPYC, Intel Xeon).", "HSE06-D3(BJ) single point in VASP, after a rough start in RPBE, 4 runs (105 to 108 atoms): 1,147 to 1,994 s each on 32 vCPUs (AMD EPYC, Intel Xeon).", "r²SCAN+rVV10 force constants by finite differences in VASP, 4 runs (105 to 108 atoms): 4,105 to 15,031 s each on 32 vCPUs (AMD EPYC, Intel Xeon).", "r²SCAN+rVV10 force constants by finite differences in VASP, 2 runs (2 to 3 atoms): 234 to 631 s each on 8 vCPUs (AMD EPYC)."]}